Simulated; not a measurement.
{"formula": "La3Co2Ge3", "space_group": "Cmcm", "property": "orbital make-up of the electronic states", "method": {"name": "r²SCAN, with Löwdin's projections of the states", "program": "our DFT code", "known_error": "In our tests on 61 crystals, our DFT code and VASP agreed within 0.05 eV on a centre and 1 point on a share nine times in ten, but another choice of orbitals often changes a share by 10 to 60% of itself, and typically moves a centre by 0.1 eV, or by 0.3 for an early metal's d and 0.7 for a metal's p."}, "notes": ["Our DFT code projects the states on free atoms' orbitals, made orthogonal by Löwdin's method, and our own script averages over energy, so counts and shares are approximate.", "A shell's centre is the mean energy of the middle 80% of its filled states, over all its element's atoms, and its marks are the means around their 10% and 90% points. Its count includes its share of the bonds, so a formally empty shell has one too.", "Energies are from the Fermi level, and states are counted down to −12 eV, or −17 for La 5d, Ge 4s and Ge 4p. A shell may have gaps between its marks, so its centre is a mean and needn't be a level. Weight in a distant band can pull a mark far out, and the centre too.", "Densities of states are of both spins, and are converged to about 5%, except beside narrow peaks and in dips. Those at the Fermi level are averaged over about 0.1 eV, so beside a steep edge they take in its tail.", "The rest of the states lies in shells that aren't named, such as most elements' outer s, or in no orbital, as between the atoms. Most metals' empty p shells aren't projected on, so their neighbours' counts and shares take in part of that weight.", "The d shell of La is wide enough to take in part of the neighbours' states, so its weight in the filled states and at the Fermi level can be too high.", "The f shell of La is empty in the free atom, so its count is mixed in from other states, and its weight in the filled states and at the Fermi level depends much on the projection.", "The remaining notes are on the crystal's structure and ground state.", "r²SCAN puts the magnetic metals Cr, Fe and Co too low in energy beside many of their compounds, so one that has been made can seem unstable, most of all where that element is among its competing phases.", "r²SCAN can give a metal moments that are too large, or that the real one lacks, and can choose the wrong order."], "caution": "The crystal's structure or ground state is in some doubt; see the notes after the results.", "structure": {"cell": {"a": 4.275, "b": 11.652, "c": 14.547}, "sites": [["La", "4c", 0, 0.1341, 0.25], ["La", "8f", 0, 0.4182, 0.1076], ["Co", "8f", 0, 0.272, 0.5828], ["Ge", "4c", 0, 0.8265, 0.25], ["Ge", "8f", 0, 0.1391, 0.045]], "relaxed_in": "r²SCAN", "starting_structure": "a guess, made by putting other elements into another crystal's structure, and relaxing or resizing it with learned potentials"}, "values": {"filled_shells": {"La 5d": {"electrons_per_atom": 2.2, "centre_eV": -2.13, "lower_mark_eV": -7.0, "upper_mark_eV": -0.4}, "La 4f": {"electrons_per_atom": 0.2, "centre_eV": -1.49, "lower_mark_eV": -4.5, "upper_mark_eV": -0.3}, "Co 3d": {"electrons_per_atom": 7.7, "centre_eV": -2.26, "lower_mark_eV": -3.6, "upper_mark_eV": -0.7}, "Ge 4s": {"electrons_per_atom": 1.4, "centre_eV": -8.41, "lower_mark_eV": -9.4, "upper_mark_eV": -5.9}, "Ge 4p": {"electrons_per_atom": 3.0, "centre_eV": -2.32, "lower_mark_eV": -4.2, "upper_mark_eV": -0.7}}, "states_at_the_fermi_level_per_eV_per_atom": 0.42, "mean_states_per_eV_per_atom_in_ranges_from_the_fermi_level": {"−1.5 to 0 eV": 0.9, "−0.3 to 0 eV": 0.52, "0 to 0.3 eV": 0.57, "0 to 1.5 eV": 0.74}, "shares_at_the_fermi_level_percent": {"La 5d": 40, "Co 3d": 30, "Ge 4p": 17, "La 4f": 5, "Ge 4s": 1, "the rest": 6}, "states_at_the_fermi_level_per_eV_per_atom_of_its_element": {"La 5d": 0.45, "La 4f": 0.059, "Co 3d": 0.5, "Ge 4s": 0.012, "Ge 4p": 0.19}}, "ground_state": {"method": "r²SCAN", "program": "our DFT code", "energy_above_hull_meV_per_atom": 98, "magnetic_order": "antiferromagnetic"}, "notes_on_the_results": {"notes": ["Within 1.5 eV of the Fermi level the density of states, per eV and atom and averaged over about 0.1 eV, is highest (1.29) at −0.85 eV. Within 1.5 eV of the Fermi level it is lowest (0.42) at the Fermi level.", "The remaining notes are on the crystal's structure and ground state.", "A non-collinear magnetic order, of which none was calculated, is likely to be lower.", "In its magnetic order, a distortion strains the crystal by up to 0.2% and shifts atoms by up to 0.07 Å, which is averaged out in the structure that is given."]}, "run_times": {"this_property": ["Our DFT code, r²SCAN single point with density of states (32 atoms, 90 k-points, 440-point k-mesh for the density of states, spin-polarised): 8.8 min on 16 vCPUs (AMD EPYC)."]}}